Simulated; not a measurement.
{"formula": "La2NiSb2", "space_group": "P6_3/mmc", "property": "plasma frequency and Fermi velocity", "method": {"name": "r²SCAN+rVV10", "program": "The DFT code and BoltzTraP2 26.3.1", "known_error": "In our tests on 28 metals, its plasma frequencies missed the measured ones by 13% in the median and were mostly too high, most of all in the magnets Fe and FeSn, at 1.7 and 2.6 times the measured."}, "notes": ["BoltzTraP2 interpolated the bands from 425 irreducible k-points. The sums over the Fermi surface are at 300 K, without spin–orbit coupling. The plasma frequency is Drude's, unscreened. All electrons are taken to have one mean free path λ, which isn't calculated. Correlations that make electrons heavier are left out."], "caution": "Some of these results are doubtful; see the notes after them.", "structure": {"cell": {"a": 4.477, "c": 16.012}, "sites": [["La", "4f", "1/3", "2/3", 0.6211], ["Ni", "2b", 0, 0, 0.25], ["Sb", "2a", 0, 0, 0], ["Sb", "2c", "1/3", "2/3", 0.25]], "relaxed_in": "r²SCAN+rVV10", "starting_structure": "a calculated one from the Alexandria database"}, "values": {"plasma_frequency_eV": 1.15, "rms_fermi_velocity_1e5_m_per_s": 3.04, "resistivity_times_mean_free_path_1e-16_ohm_m2": 119, "lowest_plasma_frequency_eV": 0.89, "highest_plasma_frequency_eV": 1.25, "resistivity_times_mean_free_path_along_best_axis_1e-16_ohm_m2": 106, "resistivity_times_mean_free_path_along_worst_axis_1e-16_ohm_m2": 161}, "ground_state": {"method": "r²SCAN+rVV10", "program": "dft", "energy_above_hull_meV_per_atom": 45, "magnetic_order": "none"}, "notes_on_the_results": {"notes": ["The plasma frequency is 1.25 eV in the ab plane and 0.89 along c, with a root mean square of 1.15. On their own k-mesh, these sums have 0.15 states per eV and atom at the Fermi level.", "The resistivity times λ is 106 × 10⁻¹⁶ Ω m² in the ab plane and 161 along c, with a harmonic mean of 119.", "In this method it has few carriers, whose number rests on a slight overlap of the bands, so these figures are only rough."]}, "run_times": {"this_property": ["r²SCAN+rVV10 single point with band energies, 7 runs (10 atoms, 243 k-points): from 8 s (bands at 32 k-points) to 28 s (bands at 320 k-points) on 16 vCPUs (AMD EPYC), summing to 2.2 min.", "BoltzTraP2, band interpolation and Boltzmann transport, 4 runs (10 atoms, 6 bands): from 2 s (32 irreducible k-points) to 4 s (425 irreducible k-points) on 4 vCPUs (AMD EPYC), summing to 11 s.", "Together these used 36 vCPU-minutes."]}}